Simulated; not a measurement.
{"series": "The ions of LuX, in the gas", "what_changes": "the ligand X", "about": "These values are gathered from the members' own records, and the series may have further members that aren't given here. A pair of members is compared in the methods that have both. The methods disagree on it if two put it in opposite orders, each by more than any stated margin, and it's otherwise too close to tell if one is within that margin. Signs are counted likewise. A percentage is null where the mean size is within the margin. Agreement between methods doesn't show that they're right.", "quantities": [{"quantity": "the vertical ionisation energy, in eV", "methods_and_checks": ["Single points in PySCF, in a triple-zeta basis with diffuse functions (quadruple zeta for CCSD(T)), on ωB97X-D3(BJ) structures, with a shared spin–orbit shift and, unless the value is vertical, zero-point energy. A member may never have been made. The check that follows covers only the members that are marked as within it. On 24 measured vertical ionisation energies of transition metals' compounds (d⁰ and d¹⁰ halides and oxides, metallocenes and two carbonyls), ωB97M-V is off by a mean of 0.22 eV (2.3%), which passes the limit of 5% that was set beforehand, as do its trends."], "members": [{"member": "LuH (X = H)", "ωB97M-V": 6.81, "PBE0-D3(BJ)": 6.62, "r²SCAN-D4": 6.53, "B2GP-PLYP-D3(BJ)": 6.62, "CCSD(T)": 6.73}, {"member": "LuMe (X = Me)", "ωB97M-V": 6.6, "PBE0-D3(BJ)": 6.38, "r²SCAN-D4": 6.29, "B2GP-PLYP-D3(BJ)": 6.41, "CCSD(T)": 6.53}, {"member": "LuF (X = F)", "ωB97M-V": 7.31, "PBE0-D3(BJ)": 7.09, "r²SCAN-D4": 6.95, "B2GP-PLYP-D3(BJ)": 7.1, "CCSD(T)": 7.15}, {"member": "LuCl (X = Cl)", "ωB97M-V": 7.28, "PBE0-D3(BJ)": 7.03, "r²SCAN-D4": 6.89, "B2GP-PLYP-D3(BJ)": 7.07, "CCSD(T)": 7.14}, {"member": "LuBr (X = Br)", "ωB97M-V": 7.24, "PBE0-D3(BJ)": 6.96, "r²SCAN-D4": 6.82, "B2GP-PLYP-D3(BJ)": 7.01, "CCSD(T)": 7.09}, {"member": "LuI (X = I)", "ωB97M-V": 7.1, "PBE0-D3(BJ)": 6.81, "r²SCAN-D4": 6.67, "B2GP-PLYP-D3(BJ)": 6.86, "CCSD(T)": 6.94}, {"member": "Lu(OH) (X = OH, hydroxo)", "ωB97M-V": 6.8, "PBE0-D3(BJ)": 6.58, "r²SCAN-D4": 6.45, "B2GP-PLYP-D3(BJ)": 6.59, "CCSD(T)": 6.67}], "agreement": {"margin": 0.05, "all methods": {"on_each_member's_sign": {"agree": 7, "disagree": 0}, "on_each_pair's_order": {"agree": 18, "disagree": 0, "too_close_to_tell": 3}}, "PBE0-D3(BJ) against ωB97M-V": {"on_each_member's_sign": {"agree": 7, "disagree": 0}, "on_each_pair's_order": {"agree": 18, "disagree": 0, "too_close_to_tell": 3}, "mean_difference": -0.239, "mean_absolute_difference_as_percent_of_the_mean_size": 3.4, "mean_absolute_difference_in_changes_between_members_as_percent_of_their_mean_size": 12.8}, "r²SCAN-D4 against ωB97M-V": {"on_each_member's_sign": {"agree": 7, "disagree": 0}, "on_each_pair's_order": {"agree": 18, "disagree": 0, "too_close_to_tell": 3}, "mean_difference": -0.363, "mean_absolute_difference_as_percent_of_the_mean_size": 5.2, "mean_absolute_difference_in_changes_between_members_as_percent_of_their_mean_size": 20.2}, "B2GP-PLYP-D3(BJ) against ωB97M-V": {"on_each_member's_sign": {"agree": 7, "disagree": 0}, "on_each_pair's_order": {"agree": 18, "disagree": 0, "too_close_to_tell": 3}, "mean_difference": -0.211, "mean_absolute_difference_as_percent_of_the_mean_size": 3.0, "mean_absolute_difference_in_changes_between_members_as_percent_of_their_mean_size": 6.5}, "CCSD(T) against ωB97M-V": {"on_each_member's_sign": {"agree": 7, "disagree": 0}, "on_each_pair's_order": {"agree": 18, "disagree": 0, "too_close_to_tell": 3}, "mean_difference": -0.127, "mean_absolute_difference_as_percent_of_the_mean_size": 1.8, "mean_absolute_difference_in_changes_between_members_as_percent_of_their_mean_size": 12.8}}}, {"quantity": "the adiabatic ionisation energy, in eV", "methods_and_checks": ["Single points in PySCF, in a triple-zeta basis with diffuse functions (quadruple zeta for CCSD(T)), on ωB97X-D3(BJ) structures, with a shared spin–orbit shift and, unless the value is vertical, zero-point energy. A member may never have been made. Each ion has the lowest form that any start reached. Other isomers weren't searched for, and may lie lower. The check that follows covers only the members that are marked as within it. On 23 measured adiabatic ionisation energies of transition metals' compounds (small oxides, carbonyls, Cp compounds and three monofluorides), ωB97M-V is off by a mean of 0.22 eV (2.9%), which passes the limit of 5% that was set beforehand, as do its trends."], "members": [{"member": "LuH (X = H)", "ωB97M-V": 6.8, "PBE0-D3(BJ)": 6.6, "r²SCAN-D4": 6.51, "B2GP-PLYP-D3(BJ)": 6.61, "CCSD(T)": 6.73}, {"member": "LuMe (X = Me)", "ωB97M-V": 6.61, "PBE0-D3(BJ)": 6.38, "r²SCAN-D4": 6.28, "B2GP-PLYP-D3(BJ)": 6.43, "CCSD(T)": 6.56}, {"member": "LuF (X = F)", "ωB97M-V": 7.28, "PBE0-D3(BJ)": 7.04, "r²SCAN-D4": 6.9, "B2GP-PLYP-D3(BJ)": 7.08, "CCSD(T)": 7.14}, {"member": "LuCl (X = Cl)", "ωB97M-V": 7.23, "PBE0-D3(BJ)": 6.96, "r²SCAN-D4": 6.81, "B2GP-PLYP-D3(BJ)": 7.03, "CCSD(T)": 7.12}, {"member": "LuBr (X = Br)", "ωB97M-V": 7.19, "PBE0-D3(BJ)": 6.91, "r²SCAN-D4": 6.76, "B2GP-PLYP-D3(BJ)": 6.98, "CCSD(T)": 7.09}, {"member": "LuI (X = I)", "ωB97M-V": 7.12, "PBE0-D3(BJ)": 6.82, "r²SCAN-D4": 6.68, "B2GP-PLYP-D3(BJ)": 6.89, "CCSD(T)": 7.0}, {"member": "Lu(OH) (X = OH, hydroxo)", "ωB97M-V": 6.77, "PBE0-D3(BJ)": 6.52, "r²SCAN-D4": 6.39, "B2GP-PLYP-D3(BJ)": 6.57, "CCSD(T)": 6.66}], "agreement": {"margin": 0.05, "all methods": {"on_each_member's_sign": {"agree": 7, "disagree": 0}, "on_each_pair's_order": {"agree": 17, "disagree": 0, "too_close_to_tell": 4}}, "PBE0-D3(BJ) against ωB97M-V": {"on_each_member's_sign": {"agree": 7, "disagree": 0}, "on_each_pair's_order": {"agree": 18, "disagree": 0, "too_close_to_tell": 3}, "mean_difference": -0.253, "mean_absolute_difference_as_percent_of_the_mean_size": 3.6, "mean_absolute_difference_in_changes_between_members_as_percent_of_their_mean_size": 13.0}, "r²SCAN-D4 against ωB97M-V": {"on_each_member's_sign": {"agree": 7, "disagree": 0}, "on_each_pair's_order": {"agree": 18, "disagree": 0, "too_close_to_tell": 3}, "mean_difference": -0.381, "mean_absolute_difference_as_percent_of_the_mean_size": 5.4, "mean_absolute_difference_in_changes_between_members_as_percent_of_their_mean_size": 20.8}, "B2GP-PLYP-D3(BJ) against ωB97M-V": {"on_each_member's_sign": {"agree": 7, "disagree": 0}, "on_each_pair's_order": {"agree": 18, "disagree": 0, "too_close_to_tell": 3}, "mean_difference": -0.201, "mean_absolute_difference_as_percent_of_the_mean_size": 2.9, "mean_absolute_difference_in_changes_between_members_as_percent_of_their_mean_size": 5.7}, "CCSD(T) against ωB97M-V": {"on_each_member's_sign": {"agree": 7, "disagree": 0}, "on_each_pair's_order": {"agree": 17, "disagree": 0, "too_close_to_tell": 4}, "mean_difference": -0.1, "mean_absolute_difference_as_percent_of_the_mean_size": 1.4, "mean_absolute_difference_in_changes_between_members_as_percent_of_their_mean_size": 11.4}}}, {"quantity": "the adiabatic electron affinity, in eV", "methods_and_checks": ["Single points in PySCF, in a triple-zeta basis with diffuse functions (quadruple zeta for CCSD(T)), on ωB97X-D3(BJ) structures, with a shared spin–orbit shift and, unless the value is vertical, zero-point energy. A member may never have been made. Each ion has the lowest form that any start reached. Other isomers weren't searched for, and may lie lower. The check that follows covers only the members that are marked as within it. On 36 measured adiabatic electron affinities of transition metals' compounds (mostly oxides and carbonyls, with only two halides), ωB97M-V is off by a mean of 0.20 eV (9.8%), which passes the limit of 12% that was set beforehand, as do its trends."], "members": [{"member": "LuH (X = H)", "note": "The lowest form found of LuH⁻ doesn't hold its electron in ωB97M-V."}, {"member": "LuMe (X = Me)", "note": "The lowest form found of LuMe⁻ doesn't hold its electron in ωB97M-V."}, {"member": "LuF (X = F)", "note": "The lowest form found of LuF⁻ doesn't hold its electron in ωB97M-V."}, {"member": "LuCl (X = Cl)", "note": "The spin–orbit shift, which is only rough for a transition metal's ions, is 0.14 eV for this value. LuCl⁻ holds its electron so weakly that more diffuse functions might bind it markedly more.", "ωB97M-V": 0.18, "PBE0-D3(BJ)": 0.44, "r²SCAN-D4": 0.56, "B2GP-PLYP-D3(BJ)": 0.23, "CCSD(T)": 0.38}, {"member": "LuBr (X = Br)", "note": "The spin–orbit shift, which is only rough for a transition metal's ions, is 0.15 eV for this value. LuBr⁻ holds its electron so weakly that more diffuse functions might bind it markedly more.", "ωB97M-V": 0.24, "PBE0-D3(BJ)": 0.5, "r²SCAN-D4": 0.62, "B2GP-PLYP-D3(BJ)": 0.28, "CCSD(T)": 0.44}, {"member": "LuI (X = I)", "note": "The spin–orbit shift, which is only rough for a transition metal's ions, is 0.13 eV for this value. LuI⁻ holds its electron so weakly that more diffuse functions might bind it markedly more.", "ωB97M-V": 0.3, "PBE0-D3(BJ)": 0.56, "r²SCAN-D4": 0.7, "B2GP-PLYP-D3(BJ)": 0.33, "CCSD(T)": 0.5}, {"member": "Lu(OH) (X = OH, hydroxo)", "note": "The lowest form found of Lu(OH)⁻ doesn't hold its electron in ωB97M-V."}], "agreement": {"margin": 0.05, "all methods": {"on_each_member's_sign": {"agree": 3, "disagree": 0}, "on_each_pair's_order": {"agree": 1, "disagree": 0, "too_close_to_tell": 2}}, "PBE0-D3(BJ) against ωB97M-V": {"on_each_member's_sign": {"agree": 3, "disagree": 0}, "on_each_pair's_order": {"agree": 3, "disagree": 0}, "mean_difference": 0.26, "mean_absolute_difference_as_percent_of_the_mean_size": 108.3, "mean_absolute_difference_in_changes_between_members_as_percent_of_their_mean_size": 0.0}, "r²SCAN-D4 against ωB97M-V": {"on_each_member's_sign": {"agree": 3, "disagree": 0}, "on_each_pair's_order": {"agree": 3, "disagree": 0}, "mean_difference": 0.387, "mean_absolute_difference_as_percent_of_the_mean_size": 161.1, "mean_absolute_difference_in_changes_between_members_as_percent_of_their_mean_size": 16.7}, "B2GP-PLYP-D3(BJ) against ωB97M-V": {"on_each_member's_sign": {"agree": 3, "disagree": 0}, "on_each_pair's_order": {"agree": 1, "disagree": 0, "too_close_to_tell": 2}, "mean_difference": 0.04, "mean_absolute_difference_as_percent_of_the_mean_size": 16.7, "mean_absolute_difference_in_changes_between_members_as_percent_of_their_mean_size": 16.7}, "CCSD(T) against ωB97M-V": {"on_each_member's_sign": {"agree": 3, "disagree": 0}, "on_each_pair's_order": {"agree": 3, "disagree": 0}, "mean_difference": 0.2, "mean_absolute_difference_as_percent_of_the_mean_size": 83.3, "mean_absolute_difference_in_changes_between_members_as_percent_of_their_mean_size": 0.0}}}, {"quantity": "the peak of the total cross section for ionisation by electrons, in Å²", "methods_and_checks": ["The binary-encounter-Bethe (BEB) model, on PySCF's Hartree–Fock orbitals with its threshold moved to DFT's ionisation energy, or on G₀W₀'s levels from ωB97X-D3(BJ). Both have core potentials beyond Ne. On 1 measured peak cross section of a transition metal's compound, BEB on Hartree–Fock's levels is off by 0.30 Å² (2.0%), but that is too few to judge."], "members": [{"member": "LuH (X = H)", "BEB on Hartree–Fock's levels": 6.15, "BEB on G₀W₀'s levels": 6.45}, {"member": "LuMe (X = Me)", "BEB on Hartree–Fock's levels": 8.53, "BEB on G₀W₀'s levels": 9.38}, {"member": "LuF (X = F)", "BEB on Hartree–Fock's levels": 5.61, "BEB on G₀W₀'s levels": 6.35}, {"member": "LuCl (X = Cl)", "BEB on Hartree–Fock's levels": 8.21, "BEB on G₀W₀'s levels": 8.99}, {"member": "LuBr (X = Br)", "BEB on Hartree–Fock's levels": 9.18, "BEB on G₀W₀'s levels": 9.98}, {"member": "LuI (X = I)", "BEB on Hartree–Fock's levels": 10.7, "BEB on G₀W₀'s levels": 11.4}, {"member": "Lu(OH) (X = OH, hydroxo)", "BEB on Hartree–Fock's levels": 6.84, "BEB on G₀W₀'s levels": 7.47}], "agreement": {"BEB on G₀W₀'s levels against BEB on Hartree–Fock's levels": {"on_each_member's_sign": {"agree": 7, "disagree": 0}, "on_each_pair's_order": {"agree": 21, "disagree": 0}, "mean_difference": 0.686, "mean_absolute_difference_as_percent_of_the_mean_size": 8.7, "mean_absolute_difference_in_changes_between_members_as_percent_of_their_mean_size": 9.0}}}, {"quantity": "the mean static electronic polarisability, in Å³", "methods_and_checks": ["ωB97M-V without its VV10 term, in PySCF, with all electrons in x2c-TZVPPall and diffuse functions. The polarisability is the electronic part alone, from the dipole in small static fields. The check that follows covers only the members that are marked as within it. On 16 measured polarisabilities (of hydrides, halides, three metallocenes and OsO4), ωB97M-V is off by a mean of 0.31 Å³ (3.6%), which passes the limit of 6% that was set beforehand, as do its trends."], "members": [{"member": "LuH (X = H)", "ωB97M-V": 14.8}, {"member": "LuMe (X = Me)", "ωB97M-V": 17.5}, {"member": "LuF (X = F)", "ωB97M-V": 14.1}, {"member": "LuCl (X = Cl)", "ωB97M-V": 15.6}, {"member": "LuBr (X = Br)", "ωB97M-V": 16.6}, {"member": "LuI (X = I)", "ωB97M-V": 18.4}, {"member": "Lu(OH) (X = OH, hydroxo)", "ωB97M-V": 15.8}]}]}